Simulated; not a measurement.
{"formula": "Y2ZrInO", "space_group": "P4/mmm", "property": "electric field gradients and quadrupole couplings", "method": {"name": "r²SCAN", "program": "dft", "known_error": "These runs use the DFT code's usual PAW data, as the ground state did."}, "notes": ["The gradients are for atoms at rest. Vzz is the tensor's principal value of largest size. A coupling is the size of eQVzz/h, for the isotope's tabulated quadrupole moment Q (Stone, IAEA, INDC(NDS)-0833, 2021).", "Spin–orbit coupling is left out, which can move the gradients at and beside In. In our tests it moved some heavy elements' by next to nothing, and Bi's in Bi₂Se₃ by over half.", "The gradients are those of the magnetic state, whose order, uneven filling of the orbitals or slight distortion can give a site a gradient or an asymmetry that the structure's symmetry forbids. Where it makes a site's atoms differ, the largest is given. An NQR line leaves out the hyperfine field of that order, which would split it."], "caution": "Some of these results are doubtful; see the notes after them.", "structure": {"cell": {"a": 4.848, "c": 4.403}, "sites": [["Y", "2e", 0, 0.5, 0.5], ["Zr", "1a", 0, 0, 0], ["In", "1c", 0.5, 0.5, 0], ["O", "1b", 0, 0, 0.5]], "relaxed_in": "r²SCAN", "starting_structure": "a calculated one from the Alexandria database"}, "values": {"sites": {"Y": {"Vzz_1e21_V_per_m2": 2.67, "asymmetry": 0.86}, "Zr": {"Vzz_1e21_V_per_m2": -10.2, "asymmetry": 0.0, "isotope": "91Zr", "quadrupole_coupling_size_MHz": 43.2, "highest_NQR_line_MHz": 13.0}, "In": {"Vzz_1e21_V_per_m2": -3.55, "asymmetry": 0.0, "Vzz_axis": "along c", "isotope": "115In", "quadrupole_coupling_size_MHz": 66.3, "highest_NQR_line_MHz": 11.0}, "O": {"Vzz_1e21_V_per_m2": -2.01, "asymmetry": 0.0, "isotope": "17O", "quadrupole_coupling_size_MHz": 1.24, "highest_NQR_line_MHz": 0.372}}}, "ground_state": {"method": "r²SCAN", "program": "dft", "energy_above_hull_meV_per_atom": 141, "magnetic_order": "antiferromagnetic"}, "notes_on_the_results": {"notes": ["By Löwdin's projections in the DFT code, In's p orbital along the axis of Vzz holds 0.90 electrons, and the two across it 0.87 each on average. These counts move charge from anions to cations, so they compare only between sites with like neighbours, and to about 0.03 electron. In our tests an imbalance of under 0.2 electron followed the gradient poorly.", "At Y, Zr and O, a coarser mesh of k-points may change the gradient by up to a quarter, or by 0.04 × 10²¹ V/m² where it is small.", "Where the asymmetry is near 1, Vzz's sign and axis say little.", "The remaining notes are on the crystal's structure and ground state.", "DFT often gives a metal weak moments that the real one lacks, so this one's may not be real."]}, "run_times": {"this_property": ["r²SCAN single point with electric field gradients, 2 runs (10 atoms, 1,944 k-points, spin-polarised): 40 to 49 s each on 16 vCPUs (Intel Xeon).", "r²SCAN search for the lowest filling of the orbitals with electric field gradients (10 atoms, 1,944 k-points, spin-polarised): 57 s on 16 vCPUs (Intel Xeon).", "r²SCAN single point with electric field gradients on a coarser k-mesh as a check (10 atoms, 882 k-points, spin-polarised): 2.4 min on 4 vCPUs (Intel Xeon).", "r²SCAN single point (10 atoms, 400 k-points, spin-polarised): 50 s on 4 vCPUs (AMD EPYC).", "Together these used 52 vCPU-minutes."]}}